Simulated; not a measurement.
{"formula": "Zr6FeRu5", "space_group": "Immm", "property": "Mössbauer parameters", "of": {"nucleus": "99Ru"}, "method": {"name": "r²SCAN", "program": "dft", "known_error": "In our tests its isomer shifts missed 11 measured ones by 0.06 mm/s on average, of a range of 1.9."}, "notes": ["The parameters are for atoms at rest. Velocities are for the γ ray of 89.4 keV. The coupling is eQVzz, for the excited level's tabulated quadrupole moment Q of +231 mb (Stone, IAEA, INDC(NDS)-0833, 2021). A site's number counts its element's sites in the structure's order.", "The hyperfine field rests on the calculated magnetic order, leaves out its orbital and dipolar parts, which can be as large, and isn't given as a value. In our tests on two oxides, with parallel spins, it was 0.9 and 2.9 times the measured one.", "The isomer shift is against Ru metal, from the density at the nucleus by a straight line that is fitted to the measured shifts of 11 sites. Four of those are complex ions, which we calculated in salts of our own choice. We haven't compared this nucleus's calculated couplings with measured ones.", "The gradients are those of the magnetic state, whose order, uneven filling of the orbitals or slight distortion can give a site a gradient or an asymmetry that the structure's symmetry forbids.", "The remaining notes are on the crystal's structure and ground state.", "r²SCAN puts the magnetic metals Cr, Fe and Co too low in energy beside many of their compounds, so one that has been made can seem unstable, most of all where that element is among its competing phases.", "r²SCAN can give a metal moments that are too large, or that the real one lacks, and can choose the wrong order."], "values": {"sites": {"Ru1": {"isomer_shift_mm_per_s": 0.03, "quadrupole_coupling_mm_per_s": -0.06, "Vzz_1e21_V_per_m2": -0.81, "asymmetry": 0.78, "Vzz_axis": "at 85° to its shortest bond (to Zr)", "contact_hyperfine_field_T": null}, "Ru2": {"isomer_shift_mm_per_s": 0.02, "quadrupole_coupling_mm_per_s": -0.05, "Vzz_1e21_V_per_m2": -0.65, "asymmetry": 0.29, "Vzz_axis": "along c", "contact_hyperfine_field_T": null}, "Ru3": {"isomer_shift_mm_per_s": -0.05, "quadrupole_coupling_mm_per_s": 0.04, "Vzz_1e21_V_per_m2": 0.45, "asymmetry": 0.5, "Vzz_axis": "along b", "contact_hyperfine_field_T": null}}, "mean_isomer_shift_mm_per_s": -0.01}, "structure": {"cell": {"a": 4.593, "b": 6.504, "c": 13.781}, "sites": [["Zr", "4g", 0, 0.2476, 0], ["Zr", "8l", 0, 0.2514, 0.3345], ["Fe", "2b", 0, 0.5, 0.5], ["Ru", "2c", 0.5, 0.5, 0], ["Ru", "4i", 0, 0, 0.1668], ["Ru", "4j", 0.5, 0, 0.3332]], "relaxed_in": "r²SCAN", "starting_structure": "a calculated one from the Alexandria database"}, "ground_state": {"method": "r²SCAN", "program": "dft", "energy_above_hull_meV_per_atom": 25, "magnetic_order": "antiferromagnetic"}, "notes_on_the_results": {"notes": ["At Ru1, a coarser mesh of k-points changes the quadrupole coupling by 0.01 mm/s.", "At Ru1 the calculation gives a contact hyperfine field of size 2.3 T.", "At Ru2 the calculation gives a contact hyperfine field of size 0.7 T.", "At Ru3, a coarser mesh of k-points changes the quadrupole coupling by 0.01 mm/s.", "At Ru3 the calculation gives a contact hyperfine field of size 4.8 T.", "By Löwdin's projections, Ru1's d orbitals hold 7.44 electrons, and dxy + dx²−y² − (dxz + dyz)/2 − dz² is −0.01, with z along the axis of Vzz; Ru2's d orbitals hold 7.43 electrons, and dxy + dx²−y² − (dxz + dyz)/2 − dz² is 0.00, with z along the axis of Vzz; Ru3's d orbitals hold 7.44 electrons, and dxy + dx²−y² − (dxz + dyz)/2 − dz² is +0.02, with z along the axis of Vzz. These counts move charge from anions to cations, so they compare only between sites with like neighbours, and to about 0.03 electron. A positive imbalance makes Vzz more positive, but uneven p orbitals, which aren't counted, often outweigh it."]}, "run_times": {"this_property": ["r²SCAN single point with electric field gradients, 2 runs (24 atoms, spin-polarised): 2.4 min (240 k-points) and 2.7 min (480 k-points) on 16 vCPUs (AMD EPYC).", "r²SCAN single point (24 atoms, 240 k-points, spin-polarised): 2.3 min on 16 vCPUs (AMD EPYC).", "Together these used 2.0 vCPU-hours."]}}